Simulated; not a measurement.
{"formula": "BaGaSn3", "space_group": "I4mm", "property": "optical response and colour of a metal", "method": {"name": "r²SCAN", "program": "dft", "known_error": "In our tests on 21 metals, its reflectance near 633 nm missed the measured one by 4 percentage points in the median, but by 19 to 28 in copper, TiN and AuAl₂, and in an earlier test by 38 in VN."}, "notes": ["The spectrum is that of independent particles, without local fields or spin–orbit coupling. The free electrons' damping isn't calculated, but taken as 0.1 eV. The transitions between bands are smeared by 0.1 eV, and their lifetimes, which would smooth peaks and dips, are left out.", "A reflectance is a flat surface's at normal incidence, and the colour is that of its mirror reflection in daylight. They and ε are means over polarisations. The film is free-standing and has that mean ε, and the sunlight is AM1.5G. The sphere is far smaller than the wavelength, and a value for a range is a mean over photon energy. The dip is the lowest clear local minimum from 390 to 750 nm, and its place is only rough.", "The lowest plasmon is taken as the first energy at which ε₁ rises through zero with an ε₂ under 2, or under 5 if that zero is sharp. The strongest peak of energy loss can lie far higher. Over 8 eV ε₁ often grazes zero, so the plasmon can be many eV wide, and another zero could have counted. Its energy hasn't been tested against measurement.", "The remaining notes are on the crystal's structure and ground state.", "r²SCAN puts grey tin, the reference for Sn, about 0.1 eV per atom too far below white tin, the metal (against the real difference in Mehl et al., arXiv:2010.07168). So a metal's formation energy can be about 0.1 eV too high for each Sn atom, as our fit to measured intermetallics also finds, with a wide scatter. That changes its energy above the hull only where elemental Sn is a competing phase."], "values": {"unscreened_plasma_energy_of_free_electrons_eV": 5.72, "least_unscreened_plasma_energy_over_polarisations_eV": 1.63, "polarisation_of_plasmon_and_onset": "across c", "lowest_plasmon_eV": 11.7, "interband_onset_eV": null, "reflectance_percent": {"450 nm": 66, "550 nm": 61, "633 nm": 60, "650 nm": 60}, "permittivity_at_633_nm": {"ε1": 2.0, "ε2": 25}, "dip_in_reflectance": {"wavelength_nm": 720, "reflectance_percent": 58}, "interband_ε2": {"0.5 eV": 31, "0.75 eV": 13, "1 eV": 16, "1.25 eV": 21, "1.5 eV": 24, "2 eV": 25, "3 eV": 16, "5 eV": 5.3}, "colour_CIELAB": {"L*": 82, "a*": 1, "b*": -4, "C*": 4}, "sunlight_absorbed_by_an_opaque_piece_percent": 36, "daylight_through_a_10_nm_film_percent": 18, "width_of_hyperbolic_range_eV": 0.53, "absorption_of_a_small_sphere_in_water_um2_per_um3": {"400 to 700 nm": 11, "700 to 1350 nm": 4.0}, "mean_interband_ε2_from_800_to_2500_nm": 19}, "structure": {"cell": {"a": 5.343, "c": 10.378}, "sites": [["Ba", "2a", 0, 0, 0], ["Ga", "2a", 0, 0, 0.3514], ["Sn", "2a", 0, 0, 0.6162], ["Sn", "4b", 0, 0.5, 0.2518]], "relaxed_in": "r²SCAN", "starting_structure": "a calculated one from the Alexandria database"}, "ground_state": {"method": "r²SCAN", "program": "dft", "energy_above_hull_meV_per_atom": 61, "magnetic_order": "none"}, "notes_on_the_results": {"notes": ["The free electrons' plasma energy is 5.72 eV (6.9 across c and 1.6 along c). The plasmon is given for light polarised across c, where the crystal conducts best. With the transitions between bands, the lowest plasmon lies at 11.70 eV, where that polarisation's ε₁ rises through zero and ε₂, with the free electrons' part, is 0.35.", "Up to 8 eV, the mean ε₂ of the transitions between bands has a local peak of 25 at 2.0 eV. For light polarised across c, the ε₂ of the transitions between bands is already over 1 at 0.3 eV, the lowest energy that is looked at, so no onset is given. A clear window, in which it stays under 1 just above the plasmon, is looked for only where the plasmon lies under 5 eV.", "At 633 nm, by axis, ε is −7.8 + 24i across c and 22 + 25i along c. Depending on the polarisation, it reflects 63% across c and 53% along c, a contrast of 10 points.", "The absorption of a small sphere of it in water has no strong, clear peak between 0.5 and 5 eV, but rises to 92 μm² per μm³ by 5 eV. The sphere's plasmon needs ε₁ near −3.5 and a small ε₂.", "From 0.50 eV to 1.03 eV the crystal is hyperbolic: ε₁ is negative for one polarisation and positive for another, and in both larger in size than ε₂. The loss matters least at 0.81 eV, where ε is −57 + 23i across c and 21 + 8.6i along c. Its lower end is set by the positive ε₁, and just beyond it ε is 12 + 12i along c. Its upper end is set by the negative ε₁, and just beyond it ε is −24 + 24i across c.", "The remaining notes are on the crystal's structure and ground state.", "The crystal's relaxation began in space group Cm with 5 atoms in the primitive cell, and ended within 0.03 Å of the higher symmetry of space group I4mm."]}, "run_times": {"this_property": ["r²SCAN single point with independent-particle optics (5 atoms, 448 k-points, 46 empty bands, k·p interpolation between the k-points): 21 min on 4 vCPUs (AMD EPYC)."]}}